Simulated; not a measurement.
{"formula": "BaRhZnIn2", "space_group": "P4/mmm", "property": "orbital make-up of the electronic states", "method": {"name": "r²SCAN, with Löwdin's projections of the states", "program": "our DFT code", "known_error": "In our tests on 61 crystals, our DFT code and VASP agreed within 0.05 eV on a centre and 1 point on a share nine times in ten, but another choice of orbitals often changes a share by 10 to 60% of itself, and typically moves a centre by 0.1 eV, or by 0.3 for an early metal's d and 0.7 for a metal's p."}, "notes": ["Our DFT code projects the states on free atoms' orbitals, made orthogonal by Löwdin's method, and our own script averages over energy, so counts and shares are approximate.", "A shell's centre is the mean energy of the middle 80% of its filled states, over all its element's atoms, and its marks are the means around their 10% and 90% points. Its count includes its share of the bonds, so a formally empty shell has one too.", "In our tests against measurement (in arXiv:1505.05245 and arXiv:2007.11150), r²SCAN put the d states of Zn and Cd 1.6 to 3.2 eV too high.", "Energies are from the Fermi level, and states are counted down to −12 eV, or −17 for Ba 5p, Zn 3d, In 5s and In 5p. A shell may have gaps between its marks, so its centre is a mean and needn't be a level. Weight in a distant band can pull a mark far out, and the centre too.", "Densities of states are of both spins, and are converged to about 5%, except beside narrow peaks and in dips. Those at the Fermi level are averaged over about 0.1 eV, so beside a steep edge they take in its tail.", "The rest of the states lies in shells that aren't named, such as most elements' outer s, or in no orbital, as between the atoms. Most metals' empty p shells aren't projected on, so their neighbours' counts and shares take in part of that weight.", "The empty d shell of Ba is projected on for the shares, and not for the counts.", "The d shell of Ba is wide enough to take in part of the neighbours' states, so its weight at the Fermi level can be too high.", "These states are calculated without spin–orbit coupling, which would split Ba 5p and In 5p."], "caution": "The crystal's structure or ground state is in some doubt; see the notes after the results.", "values": {"filled_shells": {"Ba 5p": {"electrons_per_atom": 5.9, "centre_eV": -14.19, "lower_mark_eV": -14.4, "upper_mark_eV": -14.0}, "Rh 4d": {"electrons_per_atom": 8.5, "centre_eV": -2.77, "lower_mark_eV": -4.2, "upper_mark_eV": -1.7}, "Zn 3d": {"electrons_per_atom": 10.0, "centre_eV": -7.15, "lower_mark_eV": -7.3, "upper_mark_eV": -7.1}, "In 5s": {"electrons_per_atom": 1.4, "centre_eV": -5.62, "lower_mark_eV": -7.3, "upper_mark_eV": -3.3}, "In 5p": {"electrons_per_atom": 2.4, "centre_eV": -2.38, "lower_mark_eV": -6.4, "upper_mark_eV": -0.3}}, "states_at_the_fermi_level_per_eV_per_atom": 0.67, "mean_states_per_eV_per_atom_in_ranges_from_the_fermi_level": {"−1.5 to 0 eV": 0.41, "−0.3 to 0 eV": 0.61, "0 to 0.3 eV": 0.56, "0 to 1.5 eV": 0.48}, "shares_at_the_fermi_level_percent": {"Ba 5d": 40, "In 5p": 31, "Rh 4d": 20, "In 5s": 2, "the rest": 7}, "states_at_the_fermi_level_per_eV_per_atom_of_its_element": {"Ba 5d": 1.32, "Rh 4d": 0.68, "Zn 3d": 0.008, "In 5s": 0.028, "In 5p": 0.52}}, "structure": {"cell": {"a": 5.13, "c": 4.978}, "sites": [["Ba", "1a", 0, 0, 0], ["Rh", "1d", 0.5, 0.5, 0.5], ["Zn", "1c", 0.5, 0.5, 0], ["In", "2e", 0, 0.5, 0.5]], "relaxed_in": "r²SCAN", "starting_structure": "a calculated one from the Alexandria database"}, "ground_state": {"method": "r²SCAN", "program": "our DFT code", "energy_above_hull_meV_per_atom": 104, "magnetic_order": "ferromagnetic", "kind_of_order_is_decided_in_this_method": false}, "notes_on_the_results": {"notes": ["Within 1.5 eV of the Fermi level the density of states, per eV and atom and averaged over about 0.1 eV, is highest (0.71) at −0.05 eV. It stays above half of that from −0.38 to +0.38 eV. Within 1.5 eV of the Fermi level it is lowest (0.29) at −0.55 eV.", "The remaining notes are on the crystal's structure and ground state.", "The magnetic order is undecided, since the lowest states are too close to rank with confidence. DFT often gives a metal weak moments that the real one lacks, so this one's may not be real."]}, "run_times": {"this_property": ["Our DFT code, r²SCAN single point with density of states, 2 runs (5 atoms, 7×7×7 k-mesh, 13×13×13 k-mesh for the density of states, spin-polarised): 18 to 30 s each on 16 vCPUs (AMD EPYC).", "Of these, the runs added for the analysis of the shells (methods run: r²SCAN) used 4.8 vCPU-minutes.", "Of these, the runs added for the analysis of the Fermi level (methods run: r²SCAN) used 8.0 vCPU-minutes.", "A calculation may also rest on runs that weren't added for it."]}}